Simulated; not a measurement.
{"formula": "AgMg2AlS4", "space_group": "I-42m", "property": "Seebeck coefficient against doping and temperature", "of": {"carriers": "holes"}, "method": {"name": "Boltzmann equation at a constant relaxation time, on r²SCAN's bands with spin–orbit coupling", "program": "The DFT code and BoltzTraP2 26.3.1"}, "notes": ["BoltzTraP2 interpolated the bands from 142 k-points that symmetry leaves distinct, and misses further points near the edges by about 1 meV.", "Each mass is that of one parabolic band with as many holes and the same conductivity or Seebeck coefficient.", "The values without an axis are for grains of all orientations side by side.", "While one sign of carrier conducts, the coefficient depends on how the relaxation time changes with energy, and not on its length. The second set of values has scattering in proportion to the density of states, which in doped crystals missed measurements by more, nearly always falling short, and sometimes had the wrong sign.", "Doping only moves the Fermi level in the static crystal's bands, which is crude at 10²¹ per cm³. Phonon drag and polarons are left out, and whether the crystal can be so doped or so heated isn't calculated.", "The remaining notes are on the crystal's structure and ground state.", "r²SCAN puts Cu's and Ag's filled d levels too high, so such a compound's gap is typically 0.6 to 1.1 eV too narrow, and can close."], "caution": "Some of these results are doubtful; see the notes after them.", "values": {"net_doping_per_cm3": [1e+18, 1e+19, 1e+20, 1e+21], "seebeck_coefficient_microvolt_per_K": {"300 K": [704, 506, 311, 136], "600 K": [781, 582, 384, 190], "900 K": [816, 618, 420, 222]}, "seebeck_coefficient_with_scattering_by_density_of_states_microvolt_per_K": {"300 K": [618, 420, 231, 87], "600 K": [734, 536, 340, 160], "900 K": [795, 596, 399, 210]}, "seebeck_coefficient_by_axis_microvolt_per_K": {"a": {"300 K": [709, 511, 316, 140], "600 K": [784, 585, 387, 192], "900 K": [819, 621, 423, 225]}, "c": {"300 K": [675, 477, 283, 112], "600 K": [760, 561, 364, 172], "900 K": [793, 595, 396, 199]}}, "conductivity_over_relaxation_time_1e18_per_ohm_m_s": {"300 K": [0.011, 0.11, 1.1, 9.8], "600 K": [0.0086, 0.086, 0.85, 7.8], "900 K": [0.007, 0.07, 0.7, 6.6]}, "conductivity_over_relaxation_time_by_axis_1e18_per_ohm_m_s": {"a": {"300 K": [0.014, 0.14, 1.4, 13], "600 K": [0.011, 0.11, 1.1, 10], "900 K": [0.0093, 0.093, 0.93, 8.8]}, "c": {"300 K": [0.0053, 0.053, 0.5, 3.7], "600 K": [0.0032, 0.032, 0.32, 2.7], "900 K": [0.0024, 0.024, 0.24, 2.1]}}, "fermi_level_below_the_valence_band_top_eV": {"300 K": [-0.14, -0.08, -0.02, 0.06], "600 K": [-0.35, -0.23, -0.11, 0.02], "900 K": [-0.58, -0.4, -0.22, -0.03]}, "conductivity_mass_in_electron_masses": {"300 K": [2.5, 2.5, 2.5, 2.9], "600 K": [3.3, 3.3, 3.3, 3.6], "900 K": [4.0, 4.0, 4.0, 4.3]}, "seebeck_mass_in_electron_masses": {"300 K": [5.1, 5.1, 5.2, 5.3], "600 K": [4.6, 4.6, 4.6, 4.4], "900 K": [4.1, 4.1, 4.0, 3.9]}, "highest_power_factor_over_relaxation_time_1e10_W_per_m_K2_s": {"300 K": 18, "600 K": 28, "900 K": 32}, "doping_at_that_power_factor_per_cm3": {"300 K": 8e+20, "600 K": 1e+21, "900 K": 1e+21}, "seebeck_coefficient_at_that_power_factor_microvolt_per_K": {"300 K": 155, "600 K": 190, "900 K": 222}, "gap_of_these_bands_eV": 2.93}, "structure": {"cell": {"a": 5.718, "c": 10.754}, "sites": [["Ag", "2a", 0, 0, 0], ["Mg", "4d", 0, 0.5, 0.25], ["Al", "2b", 0, 0, 0.5], ["S", "8i", 0.2264, 0.2264, 0.3772]], "relaxed_in": "r²SCAN", "starting_structure": "a calculated one, made by putting other elements into a structure from the Materials Project or the Crystallography Open Database and relaxing it with the learned potential PET-OMat"}, "ground_state": {"method": "r²SCAN", "program": "dft", "energy_above_hull_meV_per_atom": 9, "magnetic_order": "none"}, "notes_on_the_results": {"notes": ["The bands have a gap of 2.93 eV, against a gap of 2.94 eV without spin–orbit coupling.", "Within 0.3 eV of their top, the valence bands have maxima at a point near k = (0.62, 0, 0.01) (4 valleys, with one spin) and at a point near k = (0.61, 0, 0) (4 valleys, with one spin, 0.02 eV lower). Here k is in the reciprocal axes of the conventional cell. Valleys with a barrier of under 15 meV between them count as one. Where the coupling parts the spins, a valley that is named for a point may lie beside it.", "The highest power factor is sought among the dopings of 10¹⁷ to 10²¹ per cm³ that give the coefficient the carriers' own sign, and leave the Fermi level within 0.5 eV of the gap. At 600 and 900 K it is still rising at one of those limits."], "on_the_method": {"known_error": "In our only tests with gaps over 1 eV in r²SCAN, on three oxides and TiCoSb, whose gaps reach 2.2 eV, it fell short of all 14 measured coefficients, typically by a third."}}, "run_times": {"this_property": ["r²SCAN+SOC single point with band energies, 3 runs (8 atoms, 75 k-points): from 9 s (bands at 30 k-points) to 22 s (bands at 133 k-points) on 16 vCPUs (AMD EPYC), summing to 40 s.", "BoltzTraP2, band interpolation and Boltzmann transport (8 atoms, 12 bands, 142 irreducible k-points): 6 s on 4 vCPUs (AMD EPYC).", "BoltzTraP2, band interpolation and search for valleys (8 atoms, 12 bands, 142 irreducible k-points): 4 s on 4 vCPUs (AMD EPYC).", "Together these used 11 vCPU-minutes."]}}